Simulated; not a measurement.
{"formula": "YP5", "space_group": "P2_1/m", "property": "point defect", "of": {"defect": "C on P's site", "site": ["P", "4f", 0.3847, 0.5919, 0.0456]}, "method": {"name": "r²SCAN supercell at one k-point, searched from several starting structures in PBEsol, corrected for its size, and set against HSE06's band edges", "program": "VASP 6.6.1, with our DFT code for the band edges and the permittivity, and pydefect 0.10.1 for the correction", "known_error": "Twenty-four acceptors' levels were 0.26 eV from measured ones on average, and mostly too deep; formation energies were 0.5 eV off for Schottky and Frenkel pairs, nearly all in halides, and a like calculation of neutral oxygen vacancies was 0.8 eV off."}, "caution": "Some of these results are doubtful; see the notes after them.", "structure": {"cell": {"a": 4.97, "b": 9.419, "c": 5.367, "beta": 102.24}, "sites": [["Y", "2e", 0.003, 0.25, 0.3475], ["P", "2e", 0.2809, 0.25, 0.8936], ["P", "4f", 0.2881, 0.5287, 0.4035], ["P", "4f", 0.3847, 0.5919, 0.0456]], "relaxed_in": "r²SCAN", "starting_structure": "a calculated one from the Materials Project"}, "values": {"host_band_gap_eV": 0.71, "stable_charges": [1, 0, -1], "transition_levels": [{"charges": "+1/0", "above_valence_band_eV": 0.21, "below_conduction_band_eV": 0.5}, {"charges": "0/-1", "above_valence_band_eV": 0.39, "below_conduction_band_eV": 0.32}], "formation_energy_with_fermi_level_at_valence_band_top_eV": {"+3": 2.82, "+2": 2.6, "+1": 2.06, "0": 2.27, "-1": 2.66}, "formation_energy_with_fermi_level_in_mid_gap_eV": 2.27, "growth_for_these_energies": {"favours_the_defect": "most", "chemical_potentials_from_elements_at_0_K_eV": {"C": 0.0, "P": -0.05}, "in_equilibrium_with": ["elemental C", "solid YP from the Materials Project"]}, "unpaired_electrons": {"+1": 0, "0": 1, "-1": 0}, "capture_of_a_carrier": {"charge_before": -1, "captures": "hole", "zero_phonon_line_eV": 0.39, "relaxation_energy_eV": 0.24, "mean_phonon_energy_meV": 27, "huang_rhys_factor": 9.1, "classical_barrier_to_nonradiative_capture_eV": 0.02, "emission_peak_if_radiative_eV": null, "emission_width_at_300_K_eV": null}}, "ground_state": {"method": "r²SCAN", "program": "our DFT code", "energy_above_hull_meV_per_atom": 0, "magnetic_order": "none"}, "notes_on_the_results": {"notes": ["Charges from +3 to −1 were calculated, in a supercell of 48 atoms whose images lie 10.2 Å apart. There, at one mean-value k-point, away from Γ, VASP relaxed 17 defect structures with PBEsol, and then, with r²SCAN, the best at each charge that the defect held. A relaxation stops, often at its first step in the second functional, once it is predicted to gain under 4 meV more in the first or 8 meV in the second, and that gain is counted. One that runs out of steps may have up to 50 meV left. The size correction (after Kumagai and Oba) uses a static permittivity of 12.4 to 14.7 by axis. Of three sites it is on the one that is lowest at a charge of −1, by 0.61 and 0.68 eV in PBEsol. Its other charges were started only there, and on another site its levels may differ.", "Aligned by the mean electrostatic potential, HSE06's valence-band top lies 0.30 eV below r²SCAN's, and its conduction-band bottom 0.07 eV above r²SCAN's, whose gap is 0.34 eV with the supercell's settings. Unless it is said below, a deep level stays put while those edges move, so its depth changes by that edge's shift.", "At a charge of −1, it has 3 P at 1.83 to 1.87 Å, where P had 3 P at 2.16 to 2.20 Å. At a charge of 0, with one unpaired electron and 47% of the atoms' spin on one C, it has 3 P at 1.82 Å, where P had 3 P at 2.16 to 2.20 Å, and lies 0.4 Å off the site. At a charge of +1, it has 3 P at 1.81 to 1.87 Å, where P had 3 P at 2.16 to 2.20 Å, and one P atom has moved 0.9 Å off its site.", "At a charge of +3 it or the atoms near it can rearrange, but the best such structure that was found misses being stable by 0.75 eV where it comes nearest: it has 3 P at 1.74 to 1.83 Å, where P had 3 P at 2.16 to 2.20 Å, and lies 0.7 Å off the site, and 3 P atoms have moved 1.0 to 1.2 Å off their sites.", "At a charge of −1 the defect can capture a hole from the valence-band top, which frees 0.39 eV. The atoms then move, by 2.4 amu^½ Å in mass-weighted distance, and give 0.24 eV to phonons, so the emission peaks at 0.14 eV. Of that relaxation, 0.02 eV is the correction for the cell's size, mostly for the ions' polarisation beyond it. The motion and its forces are only those within the cell. By the forces that set off that motion, the phonons' mean energy is 27 meV, and so the Huang–Rhys factor is 9.1. That makes the band 0.19 eV wide at half its height in the cold, and 0.27 eV at 300 K. The two states' parabolas cross 0.02 eV up, which is the classical barrier to capture without light. Any error in HSE06's gap passes into these energies. Stiff modes rule the phonons' mean energy, so the Huang–Rhys factor is a lower bound. By these energies so much of what the capture frees goes to phonons that it would hardly give light, so its peak and width are only for information. In our tests in GaN, this method's emission peaks were 0.15 to 0.9 eV too low.", "At a charge of +2, where it isn't stable, the last carriers may be the band's own, which only so small a cell holds near the defect. The level (+1/0) lies inside r²SCAN's own valence band, and would leave the gap if it moved with that edge to HSE06's. The charge 0 is stable by only 0.09 eV, which is within this method's error, so it may not be stable at all. Only the nearest neighbours are listed, so longer bonds may be left out.", "The remaining notes are on the crystal's structure and ground state.", "In r²SCAN, a gap as narrow as this crystal's is often half the real one, or less."]}, "run_times": {"this_property": ["Our DFT code, r²SCAN single point (12 atoms, 40 k-points): 6 s on 4 vCPUs (AMD EPYC).", "Our DFT code, HSE06 single point with band energies (12 atoms, 72 k-points, bands at 2 k-points): 1.7 min on 16 vCPUs (AMD EPYC).", "Our DFT code, r²SCAN single point with band energies (12 atoms, 90 k-points, bands at 4 k-points): 12 s on 4 vCPUs (AMD EPYC).", "Our DFT code, r²SCAN DFPT Γ-point phonons, permittivity and Born charges with their ground state (12 atoms, 108 k-points, further k-points of its own for the field's response): 1.8 min on 16 vCPUs (AMD EPYC).", "pydefect, finite-size charge corrections, 19 runs: 2 to 3 s each on 4 vCPUs (AMD EPYC), summing to 41 s.", "Its runs, timed or not, include those on the perfect crystal, and any on an element, but not those behind its hull of competing phases."]}}